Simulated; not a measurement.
{"material": "V₃Ir on Ge(110)", "family": "metallic compounds on silicon and germanium", "design": {"semiconductor": "Ge", "face": "(110)", "contact": "V3Ir"}, "name": "V₃Ir on Ge(110)", "semiconductor": "Ge", "semiconductor_face": "(110)", "contact": "V3Ir", "contact_structure": "relaxed from COD 1523683", "contact_space_group": "Pm-3n", "spin": "none, so any magnetic order is left out", "terminating_element": null, "segregated_element": null, "method": "Periodic cells of alternating semiconductor and contact, each with two interfaces and its own orientation of the contact, which takes the strain. The learned potential PET-MAD chose each cell's endings and arrangement. Our DFT code then relaxed all but the semiconductor's middle in r²SCAN (PAW, 480 eV). A barrier joins r²SCAN's Fermi level to the bulk's HSE06 band edges through the electrostatic potential in that middle, with spin–orbit coupling in the valence edge. It and the interface energy are means of the cell's two interfaces. The interface energy is against the bulk semiconductor and the strained contact, whose strain energy is the learned potential's, at the chemical potentials given, which are in the middle of any range that is left free, and against the pure element for any added atoms. That with no reservoir has each cell at the potentials that favour it least, of those that the two crystals allow. A relaxation has settled once its forces are under 0.12 eV/Å and the next step promises under 0.03 eV, or once they are under 0.35 eV/Å and two steps have gained under 0.03 eV.", "check_against_measurements": {"summary": "This method failed its comparison with measurements on such contacts. Against published barriers of 12 compound contacts on Si and Ge, half of them sputtered nitrides and most with one reading, it was 0.30 eV off (root mean square). The difference between two contacts was 0.36 eV off, which is worse than the 0.26 eV of predicting none, and had the right sign in only 7 of 18 pairs that differ by 0.2 eV or more. Three of the nitrides, including the worst miss, had an amorphous layer at the interface, which the calculation lacks, but it fails without them too. SiGe and interface energies are unchecked. So these values are this method's, and aren't known to be a real contact's.", "properties": {}}, "known_limit": "In the comparison with measurements, six of the seven contacts on Ge whose electron barriers were calculated under 0.35 eV measure 0.49 to 0.60 eV. So a low calculated electron barrier on Ge, or a high one for holes, is probably not a real contact's.", "notes": ["every interface is clean and at 0 K; the search lets the outer 3 to 4 Å of each crystal mix, which for a reactive metal can take up most or all of the contact, as that may be only 11 Å thick", "the search is short and can miss the lowest arrangement, and the barriers have no image lowering or band bending", "the k-mesh is shifted to leave out the zone's centre, so states at a band's very edge aren't sampled; a negative barrier means that the Fermi level lies in the band, and its size is rough", "VASP supplied the band edges' small steps from the k-mesh to the true extrema, and the spin–orbit shift"], "caution": "Some of these results are doubtful; see the notes after them.", "electron_barrier_eV": 0.6, "hole_barrier_eV": 0.05, "hse06_band_gap_eV": 0.65, "interface_energy_J_per_m2": 1.17, "interface_energy_with_no_reservoir_J_per_m2": 1.42, "values_are": "means over the cells", "cells_without_a_result": 0, "barrier_standard_error_eV": 0.1, "barrier_standard_error_is": "from the 0.14 eV by which such a contact's cells usually scatter", "chemical_potentials_against_the_elements_eV": {"Ge": 0.0, "V": -0.38, "Ir": -1.13}, "cells": [{"contact_face": "(110)", "contact_strains_percent": [-2.6, -2.6], "area_angstrom2": 91.1, "formula": "Ge112Ir29V76", "electron_barrier_eV": 0.57, "hole_barrier_eV": 0.08, "interface_energy_J_per_m2": 1.2, "k_mesh": [4, 2, 1], "largest_force_eV_per_angstrom": 0.047, "relaxation_settled": true, "thickest_mixed_layer_angstrom": 1.1, "contact_atoms": 105, "contact_atoms_over_3.6_angstrom_from_the_semiconductors": 65, "structure_from_the_learned_potential": {"lattice_angstrom": [[8.027, 0.0, 0.0], [0.0, 11.351, 0.0], [-3.205, 4.706, 42.879]], "species": ["V", "V", "V", "V", "V", "V", "V", "V", "V", "V", "V", "V", "V", "V", "V", "V", "V", "V", "Ir", "Ir", "Ir", "Ge", "Ir", "Ir", "V", "V", "Ge", "Ge", "Ge", "Ge", "Ge", "Ge", "Ge", "Ge", "Ge", "Ge", "Ge", "Ge", "Ge", "Ge", "Ge", "Ge", "Ge", "Ge", "Ge", "Ge", "Ge", "Ge", "Ge", "Ge", "Ge", "Ge", "Ge", "Ge", "Ge", "Ge", "Ge", "Ge", "Ge", "Ge", "Ge", "Ge", "Ge", "Ge", "Ge", "Ge", "Ge", "Ge", "Ge", "Ge", "Ge", "Ge", "Ge", "Ge", "Ge", "Ge", "Ge", "Ge", "Ge", "Ge", "Ge", "Ge", "Ge", "Ge", "Ge", "Ge", "Ge", "Ge", "Ge", "Ge", "Ge", "Ge", "Ge", "Ge", "Ge", "Ge", "Ge", "Ge", "Ge", "Ge", "Ge", "Ge", "Ge", "Ge", "Ge", "Ge", "Ge", "Ge", "Ge", "Ge", "Ge", "Ge", "Ge", "Ge", "Ge", "Ge", "Ge", "Ge", "Ge", "Ge", "Ge", "Ge", "Ge", "Ge", "Ge", "Ge", "Ge", "Ge", "Ge", "Ge", "Ge", "Ge", "Ge", "Ge", "Ge", "V", "Ge", "V", "Ge", "Ir", "Ir", "Ir", "Ir", "Ir", "Ir", "V", "V", "V", "V", "V", "V", "V", "V", "V", "V", "V", "V", "V", "V", "V", "V", "V", "V", "Ir", "Ir", "Ir", "Ir", "Ir", "Ir", "V", "V", "V", "V", "V", "V", "V", "V", "V", "V", "V", "V", "V", "V", "V", "V", "V", "V", "Ir", "Ir", "Ir", "Ir", "Ir", "Ir", "V", "V", "V", "V", "V", "V", "V", "V", "V", "V", "V", "V", "V", "V", "V", "V", "V", "V", "Ir", "Ir", "Ir", "Ir", "Ir", "Ir"], "cartesian_positions_angstrom": [[5.825, 1.146, -16.157], [3.138, 4.921, -16.148], [3.135, 7.754, -16.144], [5.784, 3.967, -16.102], [0.485, 8.725, -16.074], [0.454, 0.198, -16.073], [4.477, 10.093, -15.293], [5.843, 8.219, -15.279], [1.774, 2.549, -15.268], [0.411, 4.44, -15.265], [3.109, 0.637, -15.252], [7.14, 6.321, -15.226], [1.851, 6.834, -14.438], [7.174, 2.117, -14.431], [4.441, 3.029, -14.415], [4.463, 5.878, -14.408], [7.071, 10.514, -14.398], [1.835, 9.748, -14.393], [5.157, 0.68, -13.69], [2.404, 4.454, -13.626], [3.83, 8.258, -13.597], [1.063, 0.686, -13.588], [7.899, 8.125, -13.562], [6.406, 4.507, -13.546], [3.08, 1.966, -12.723], [0.602, 3.016, -12.674], [0.391, 5.671, -12.618], [5.839, 7.186, -12.609], [4.224, 10.292, -12.318], [6.03, 2.423, -12.072], [0.049, 10.124, -12.066], [1.927, 8.326, -12.007], [4.24, 4.362, -12.008], [1.887, 1.682, -10.341], [3.858, 0.043, -10.106], [6.077, 7.054, -10.087], [0.087, 5.677, -10.065], [0.04, 0.052, -9.961], [4.101, 5.655, -9.904], [5.962, 1.33, -9.896], [2.082, 7.067, -9.899], [2.01, 2.782, -8.101], [6.009, 8.535, -8.087], [3.982, 9.974, -8.063], [0.036, 4.241, -8.048], [0.014, 9.927, -8.015], [6.031, 2.854, -7.995], [2.022, 8.535, -7.975], [4.0, 4.207, -7.973], [6.02, 7.095, -6.02], [6.02, 1.419, -6.02], [2.007, 7.095, -6.02], [2.007, 1.419, -6.02], [0.0, 0.0, -6.02], [0.0, 5.676, -6.02], [4.013, 0.0, -6.02], [4.013, 5.676, -6.02], [0.0, 9.932, -4.013], [0.0, 4.257, -4.013], [4.013, 9.932, -4.013], [4.013, 4.257, -4.013], [2.007, 2.838, -4.013], [2.007, 8.514, -4.013], [6.02, 2.838, -4.013], [6.02, 8.514, -4.013], [2.007, 1.419, -2.007], [2.007, 7.095, -2.007], [6.02, 1.419, -2.007], [6.02, 7.095, -2.007], [4.013, 5.676, -2.007], [4.013, 0.0, -2.007], [0.0, 5.676, -2.007], [0.0, 0.0, -2.007], [4.013, 4.257, 0.0], [4.013, 9.932, 0.0], [0.0, 4.257, 0.0], [0.0, 9.932, 0.0], [6.02, 8.514, 0.0], [6.02, 2.838, 0.0], [2.007, 8.514, 0.0], [2.007, 2.838, 0.0], [6.02, 7.095, 2.007], [6.02, 1.419, 2.007], [2.007, 7.095, 2.007], [2.007, 1.419, 2.007], [0.0, 0.0, 2.007], [0.0, 5.676, 2.007], [4.013, 0.0, 2.007], [4.013, 5.676, 2.007], [0.0, 9.932, 4.013], [0.0, 4.257, 4.013], [4.013, 9.932, 4.013], [4.013, 4.257, 4.013], [2.007, 2.838, 4.013], [2.007, 8.514, 4.013], [6.02, 2.838, 4.013], [6.02, 8.514, 4.013], [2.007, 1.419, 6.02], [2.007, 7.095, 6.02], [6.02, 1.419, 6.02], [6.02, 7.095, 6.02], [4.013, 5.676, 6.02], [4.013, 0.0, 6.02], [0.0, 5.676, 6.02], [0.0, 0.0, 6.02], [8.028, 4.24, 8.004], [2.016, 2.834, 8.018], [6.024, 8.502, 8.02], [4.023, 9.929, 8.024], [0.005, 9.924, 8.036], [5.991, 2.848, 8.05], [2.017, 8.502, 8.058], [3.991, 4.306, 8.085], [2.013, 1.345, 9.967], [0.046, 5.695, 9.967], [6.042, 7.067, 10.013], [4.021, 11.31, 10.05], [6.038, 1.386, 10.048], [8.015, 11.32, 10.058], [3.985, 5.743, 10.138], [1.959, 7.197, 10.166], [0.146, 4.214, 11.892], [2.163, 2.794, 11.903], [5.988, 8.555, 11.931], [3.828, 9.775, 11.977], [6.19, 2.818, 12.067], [4.148, 4.186, 12.088], [7.805, 10.217, 12.252], [1.696, 8.508, 12.293], [0.12, 5.441, 14.025], [6.531, 7.415, 14.071], [4.314, 10.888, 14.101], [2.504, 1.688, 14.102], [6.592, 2.724, 14.617], [3.98, 4.136, 14.642], [6.752, 0.056, 14.704], [3.758, 6.873, 14.768], [1.322, 7.75, 14.772], [1.16, 10.43, 14.843], [5.992, 5.331, 15.558], [4.584, 1.622, 15.601], [0.591, 1.526, 15.643], [1.952, 5.34, 15.684], [3.238, 9.202, 15.716], [7.264, 9.129, 15.71], [7.96, 3.913, 16.442], [5.315, 10.612, 16.487], [7.963, 6.762, 16.508], [5.278, 7.745, 16.526], [2.601, 3.009, 16.52], [2.64, 0.182, 16.548], [5.279, 3.461, 17.274], [3.973, 5.368, 17.302], [6.588, 1.57, 17.314], [2.608, 7.249, 17.349], [7.961, 11.049, 17.365], [1.258, 9.138, 17.364], [6.628, 5.836, 18.142], [3.946, 1.11, 18.184], [3.963, 9.628, 18.2], [1.264, 2.062, 18.204], [1.255, 4.878, 18.199], [6.608, 8.673, 18.218], [5.955, 11.044, 19.072], [0.593, 7.249, 19.06], [3.28, 3.479, 19.052], [1.944, 11.04, 19.072], [4.61, 7.25, 19.068], [7.277, 3.471, 19.042], [7.963, 1.117, 19.898], [2.6, 8.671, 19.911], [5.275, 4.885, 19.901], [7.958, 9.622, 19.912], [2.603, 5.832, 19.898], [5.282, 2.058, 19.898], [6.615, 7.249, 20.759], [1.266, 3.472, 20.762], [3.943, 11.042, 20.767], [5.278, 9.147, 20.77], [7.95, 5.357, 20.756], [2.607, 1.585, 20.761], [6.617, 0.164, 21.629], [1.268, 7.731, 21.615], [3.946, 3.948, 21.618], [1.27, 10.572, 21.629], [3.941, 6.781, 21.624], [6.621, 3.001, 21.623], [3.271, 9.149, 22.476], [5.949, 5.363, 22.473], [0.598, 1.584, 22.475], [7.286, 9.149, 22.475], [1.934, 5.366, 22.471], [4.614, 1.585, 22.476], [5.277, 10.568, 23.335], [7.951, 6.783, 23.328], [2.609, 3.003, 23.321], [5.28, 7.73, 23.324], [7.959, 3.948, 23.331], [2.606, 0.166, 23.33], [3.942, 5.365, 24.184], [6.614, 1.58, 24.192], [1.264, 9.147, 24.188], [2.597, 7.258, 24.186], [5.281, 3.475, 24.197], [7.954, 11.041, 24.184], [3.945, 9.633, 25.036], [6.613, 5.84, 25.051], [1.266, 2.049, 25.046], [6.62, 8.682, 25.053], [1.263, 4.886, 25.039], [3.955, 1.114, 25.06], [0.59, 7.246, 25.896], [3.278, 3.476, 25.887], [5.944, 11.044, 25.903], [4.606, 7.266, 25.872], [7.284, 3.477, 25.885], [1.941, 11.043, 25.892]]}, "structure_relaxed_in_r2scan": {"lattice_angstrom": [[8.027, 0.0, 0.0], [0.0, 11.351, 0.0], [-3.211, 4.653, 42.875]], "species": ["V", "V", "V", "V", "V", "V", "V", "V", "V", "V", "V", "V", "V", "V", "V", "V", "V", "V", "Ir", "Ir", "Ir", "Ge", "Ir", "Ir", "V", "V", "Ge", "Ge", "Ge", "Ge", "Ge", "Ge", "Ge", "Ge", "Ge", "Ge", "Ge", "Ge", "Ge", "Ge", "Ge", "Ge", "Ge", "Ge", "Ge", "Ge", "Ge", "Ge", "Ge", "Ge", "Ge", "Ge", "Ge", "Ge", "Ge", "Ge", "Ge", "Ge", "Ge", "Ge", "Ge", "Ge", "Ge", "Ge", "Ge", "Ge", "Ge", "Ge", "Ge", "Ge", "Ge", "Ge", "Ge", "Ge", "Ge", "Ge", "Ge", "Ge", "Ge", "Ge", "Ge", "Ge", "Ge", "Ge", "Ge", "Ge", "Ge", "Ge", "Ge", "Ge", "Ge", "Ge", "Ge", "Ge", "Ge", "Ge", "Ge", "Ge", "Ge", "Ge", "Ge", "Ge", "Ge", "Ge", "Ge", "Ge", "Ge", "Ge", "Ge", "Ge", "Ge", "Ge", "Ge", "Ge", "Ge", "Ge", "Ge", "Ge", "Ge", "Ge", "Ge", "Ge", "Ge", "Ge", "Ge", "Ge", "Ge", "Ge", "Ge", "Ge", "Ge", "Ge", "Ge", "Ge", "Ge", "V", "Ge", "V", "Ge", "Ir", "Ir", "Ir", "Ir", "Ir", "Ir", "V", "V", "V", "V", "V", "V", "V", "V", "V", "V", "V", "V", "V", "V", "V", "V", "V", "V", "Ir", "Ir", "Ir", "Ir", "Ir", "Ir", "V", "V", "V", "V", "V", "V", "V", "V", "V", "V", "V", "V", "V", "V", "V", "V", "V", "V", "Ir", "Ir", "Ir", "Ir", "Ir", "Ir", "V", "V", "V", "V", "V", "V", "V", "V", "V", "V", "V", "V", "V", "V", "V", "V", "V", "V", "Ir", "Ir", "Ir", "Ir", "Ir", "Ir"], "cartesian_positions_angstrom": [[5.824, 1.204, -16.165], [3.112, 4.966, -16.13], [3.133, 7.82, -16.136], [5.788, 4.027, -16.102], [0.484, 8.786, -16.078], [0.463, 0.244, -16.04], [4.474, 10.156, -15.26], [5.833, 8.288, -15.259], [1.748, 2.628, -15.277], [0.403, 4.5, -15.276], [3.096, 0.692, -15.218], [7.127, 6.384, -15.248], [1.816, 6.868, -14.422], [7.183, 2.216, -14.398], [4.411, 3.061, -14.415], [4.467, 5.932, -14.372], [7.064, 10.563, -14.339], [1.863, 9.832, -14.323], [5.218, 0.772, -13.715], [2.383, 4.472, -13.645], [3.795, 8.243, -13.627], [1.039, 0.788, -13.553], [7.882, 8.196, -13.576], [6.349, 4.583, -13.54], [3.096, 1.958, -12.675], [0.695, 3.125, -12.503], [0.351, 5.716, -12.689], [5.82, 7.277, -12.551], [4.148, 10.39, -12.437], [6.052, 2.475, -12.068], [0.135, 10.106, -12.023], [1.952, 8.327, -11.988], [4.204, 4.349, -11.997], [1.9, 1.696, -10.305], [3.876, 0.016, -10.156], [6.096, 6.986, -10.071], [0.104, 5.568, -10.09], [0.056, 0.067, -9.947], [4.079, 5.64, -9.912], [5.966, 1.339, -9.917], [2.053, 7.042, -9.892], [2.009, 2.782, -8.068], [6.013, 8.518, -8.103], [3.986, 9.972, -8.072], [0.031, 4.218, -8.02], [0.008, 9.919, -8.015], [6.022, 2.843, -7.998], [2.02, 8.533, -7.98], [3.992, 4.204, -7.968], [6.02, 7.095, -6.02], [6.02, 1.419, -6.02], [2.007, 7.095, -6.02], [2.007, 1.419, -6.02], [0.0, 0.0, -6.02], [0.0, 5.676, -6.02], [4.013, 0.0, -6.02], [4.013, 5.676, -6.02], [0.0, 9.932, -4.013], [0.0, 4.257, -4.013], [4.013, 9.932, -4.013], [4.013, 4.257, -4.013], [2.007, 2.838, -4.013], [2.007, 8.514, -4.013], [6.02, 2.838, -4.013], [6.02, 8.514, -4.013], [2.007, 1.419, -2.007], [2.007, 7.095, -2.007], [6.02, 1.419, -2.007], [6.02, 7.095, -2.007], [4.013, 5.676, -2.007], [4.013, 0.0, -2.007], [0.0, 5.676, -2.007], [0.0, 0.0, -2.007], [4.013, 4.257, 0.0], [4.013, 9.932, 0.0], [0.0, 4.257, 0.0], [0.0, 9.932, 0.0], [6.02, 8.514, 0.0], [6.02, 2.838, 0.0], [2.007, 8.514, 0.0], [2.007, 2.838, 0.0], [6.02, 7.095, 2.007], [6.02, 1.419, 2.007], [2.007, 7.095, 2.007], [2.007, 1.419, 2.007], [0.0, 0.0, 2.007], [0.0, 5.676, 2.007], [4.013, 0.0, 2.007], [4.013, 5.676, 2.007], [0.0, 9.932, 4.013], [0.0, 4.257, 4.013], [4.013, 9.932, 4.013], [4.013, 4.257, 4.013], [2.007, 2.838, 4.013], [2.007, 8.514, 4.013], [6.02, 2.838, 4.013], [6.02, 8.514, 4.013], [2.007, 1.419, 6.02], [2.007, 7.095, 6.02], [6.02, 1.419, 6.02], [6.02, 7.095, 6.02], [4.013, 5.676, 6.02], [4.013, 0.0, 6.02], [0.0, 5.676, 6.02], [0.0, 0.0, 6.02], [8.03, 4.234, 8.001], [2.024, 2.839, 8.017], [6.036, 8.501, 8.012], [4.038, 9.921, 8.009], [0.016, 9.912, 8.022], [6.0, 2.843, 8.056], [2.032, 8.509, 8.039], [4.007, 4.298, 8.085], [2.014, 1.329, 9.949], [0.065, 5.701, 9.949], [6.063, 7.078, 10.013], [4.035, 11.304, 10.031], [6.053, 1.37, 10.048], [8.028, 11.299, 10.044], [4.008, 5.742, 10.13], [1.987, 7.193, 10.124], [0.14, 4.22, 11.871], [2.144, 2.78, 11.885], [6.03, 8.569, 11.941], [3.863, 9.78, 11.954], [6.194, 2.81, 12.05], [4.142, 4.161, 12.057], [7.894, 10.191, 12.251], [1.776, 8.451, 12.273], [0.148, 5.499, 13.96], [6.52, 7.407, 14.068], [4.262, 10.955, 14.067], [2.459, 1.691, 14.089], [6.553, 2.744, 14.596], [3.958, 4.182, 14.585], [6.726, 0.126, 14.668], [3.718, 6.872, 14.832], [1.29, 7.784, 14.755], [1.065, 10.438, 14.8], [6.038, 5.313, 15.577], [4.54, 1.652, 15.612], [0.56, 1.554, 15.649], [1.93, 5.331, 15.669], [3.22, 9.232, 15.684], [7.228, 9.123, 15.731], [7.94, 3.92, 16.408], [5.316, 10.624, 16.426], [7.987, 6.793, 16.488], [5.27, 7.753, 16.519], [2.6, 3.044, 16.487], [2.595, 0.17, 16.498], [5.265, 3.476, 17.28], [3.962, 5.383, 17.3], [6.57, 1.579, 17.314], [2.587, 7.257, 17.361], [7.928, 11.053, 17.358], [1.237, 9.154, 17.373], [6.615, 5.838, 18.16], [3.929, 1.119, 18.175], [3.946, 9.645, 18.172], [1.242, 2.062, 18.187], [1.253, 4.896, 18.167], [6.585, 8.69, 18.22], [5.929, 11.057, 19.049], [0.577, 7.261, 19.049], [3.261, 3.484, 19.028], [1.931, 11.058, 19.048], [4.601, 7.259, 19.045], [7.272, 3.487, 19.011], [7.944, 1.124, 19.898], [2.595, 8.688, 19.91], [5.259, 4.898, 19.89], [7.947, 9.634, 19.915], [2.592, 5.842, 19.895], [5.275, 2.078, 19.887], [6.603, 7.261, 20.754], [1.25, 3.482, 20.755], [3.933, 11.056, 20.761], [5.264, 9.157, 20.764], [7.938, 5.369, 20.75], [2.597, 1.596, 20.755], [6.606, 0.172, 21.617], [1.256, 7.735, 21.608], [3.932, 3.957, 21.609], [1.26, 10.581, 21.622], [3.931, 6.793, 21.614], [6.607, 3.009, 21.606], [3.262, 9.158, 22.475], [5.939, 5.37, 22.472], [0.587, 1.592, 22.475], [7.273, 9.154, 22.479], [1.923, 5.372, 22.475], [4.602, 1.597, 22.475], [5.27, 10.581, 23.339], [7.936, 6.791, 23.337], [2.598, 3.011, 23.343], [5.26, 7.734, 23.329], [7.943, 3.955, 23.343], [2.594, 0.175, 23.339], [3.932, 5.367, 24.195], [6.606, 1.598, 24.198], [1.254, 9.151, 24.196], [2.585, 7.265, 24.19], [5.271, 3.482, 24.2], [7.947, 11.053, 24.189], [3.932, 9.635, 25.043], [6.6, 5.844, 25.057], [1.264, 2.068, 25.048], [6.603, 8.685, 25.048], [1.255, 4.898, 25.056], [3.939, 1.116, 25.063], [0.577, 7.255, 25.908], [3.28, 3.477, 25.92], [5.934, 11.058, 25.906], [4.585, 7.268, 25.888], [7.275, 3.476, 25.91], [1.922, 11.047, 25.914]]}}, {"contact_face": "(110)", "contact_strains_percent": [3.4, 3.4], "area_angstrom2": 68.3, "formula": "Ge79Ir15V48", "electron_barrier_eV": 0.62, "hole_barrier_eV": 0.03, "interface_energy_J_per_m2": 1.15, "rough_electron_barriers_at_the_semiconductors_upper_and_lower_faces_from_the_field_in_its_middle_eV": [0.76, 0.48], "k_mesh": [4, 4, 1], "largest_force_eV_per_angstrom": 0.107, "relaxation_settled": true, "thickest_mixed_layer_angstrom": 0.8, "contact_atoms": 63, "contact_atoms_over_3.6_angstrom_from_the_semiconductors": 38, "structure_from_the_learned_potential": {"lattice_angstrom": [[4.013, 5.676, 0.0], [-8.027, 5.676, 0.0], [-2.532, 2.258, 38.627]], "species": ["Ir", "Ir", "Ir", "Ir", "V", "V", "V", "V", "V", "V", "V", "V", "V", "V", "V", "V", "Ir", "Ir", "Ir", "Ge", "Ge", "Ge", "Ge", "V", "Ge", "Ge", "Ge", "Ge", "Ge", "Ge", "Ge", "Ge", "Ge", "Ge", "Ge", "Ge", "Ge", "Ge", "Ge", "Ge", "Ge", "Ge", "Ge", "Ge", "Ge", "Ge", "Ge", "Ge", "Ge", "Ge", "Ge", "Ge", "Ge", "Ge", "Ge", "Ge", "Ge", "Ge", "Ge", "Ge", "Ge", "Ge", "Ge", "Ge", "Ge", "Ge", "Ge", "Ge", "Ge", "Ge", "Ge", "Ge", "Ge", "Ge", "Ge", "Ge", "Ge", "Ge", "Ge", "Ge", "Ge", "Ge", "Ge", "Ge", "Ge", "Ge", "Ge", "Ge", "Ge", "Ge", "Ge", "Ge", "Ge", "Ge", "Ge", "Ge", "Ge", "Ge", "V", "V", "V", "Ge", "V", "V", "V", "V", "V", "V", "V", "V", "Ir", "Ir", "Ir", "Ir", "V", "V", "V", "V", "V", "V", "V", "V", "V", "V", "V", "V", "Ir", "Ir", "Ir", "Ir", "V", "V", "V", "V", "V", "V", "V", "V", "V", "V", "V", "V"], "cartesian_positions_angstrom": [[1.897, 4.769, -16.531], [-6.128, 6.191, -16.509], [-2.111, 3.349, -16.502], [-2.1, 7.616, -16.499], [-4.627, 8.305, -15.701], [-0.614, 5.478, -15.695], [-3.624, 5.465, -15.679], [0.389, 2.644, -15.677], [3.877, 5.507, -14.892], [1.937, 6.896, -14.861], [-2.087, 9.756, -14.849], [-0.082, 8.35, -14.798], [-2.63, 6.839, -14.118], [1.432, 4.123, -14.074], [-5.608, 6.86, -14.037], [-1.663, 4.09, -14.013], [-0.116, 6.241, -13.369], [-4.037, 8.973, -13.344], [-0.06, 1.964, -13.285], [-4.058, 4.875, -13.162], [-7.011, 5.43, -12.505], [-2.476, 2.298, -12.404], [-1.624, 8.342, -12.381], [2.419, 5.439, -12.396], [-0.117, 4.205, -11.881], [2.072, 2.783, -11.852], [-4.016, 5.592, -10.365], [-2.052, 7.148, -10.14], [-0.031, 0.019, -10.112], [1.892, 7.121, -10.064], [-0.086, 5.655, -9.891], [-5.979, 7.045, -9.866], [-4.016, 4.348, -8.149], [-1.981, 8.524, -8.069], [-3.992, 9.947, -8.065], [-2.055, 2.858, -8.029], [2.04, 2.861, -7.966], [-0.008, 4.2, -7.952], [-2.007, 7.095, -6.02], [-6.02, 7.095, -6.02], [2.007, 7.095, -6.02], [-4.013, 5.676, -6.02], [-8.027, 5.676, -6.02], [0.0, 5.676, -6.02], [-4.013, 4.257, -4.013], [-4.013, 9.932, -4.013], [0.0, 4.257, -4.013], [-2.007, 8.514, -4.013], [-6.02, 8.514, -4.013], [-2.007, 2.838, -4.013], [-2.007, 7.095, -2.007], [-6.02, 7.095, -2.007], [2.007, 7.095, -2.007], [-4.013, 5.676, -2.007], [-8.027, 5.676, -2.007], [0.0, 5.676, -2.007], [-4.013, 4.257, 0.0], [-4.013, 9.932, 0.0], [0.0, 4.257, 0.0], [-2.007, 8.514, 0.0], [-6.02, 8.514, 0.0], [-2.007, 2.838, 0.0], [-2.007, 7.095, 2.007], [-6.02, 7.095, 2.007], [2.007, 7.095, 2.007], [-4.013, 5.676, 2.007], [-8.027, 5.676, 2.007], [0.0, 5.676, 2.007], [-4.013, 4.257, 4.013], [-4.013, 9.932, 4.013], [0.0, 4.257, 4.013], [-2.007, 8.514, 4.013], [-6.02, 8.514, 4.013], [-2.007, 2.838, 4.013], [-2.007, 7.095, 6.02], [-6.02, 7.095, 6.02], [2.007, 7.095, 6.02], [-4.013, 5.676, 6.02], [-8.027, 5.676, 6.02], [0.0, 5.676, 6.02], [2.025, 2.883, 7.953], [-0.008, 4.275, 7.986], [-3.996, 9.966, 8.068], [-2.038, 8.484, 8.06], [-1.998, 2.82, 8.084], [-4.016, 4.222, 8.089], [-5.915, 7.007, 9.858], [0.031, 5.812, 9.917], [-2.139, 7.073, 10.108], [-4.023, 11.263, 10.244], [-1.87, 1.554, 10.268], [-4.014, 5.411, 10.293], [-0.129, 3.9, 11.504], [-5.32, 8.824, 11.497], [-2.628, 8.363, 12.237], [-2.57, 4.423, 12.438], [-6.702, 6.871, 12.475], [1.509, 5.654, 12.509], [-4.081, 10.479, 12.886], [-1.206, 2.141, 12.909], [-5.087, 4.905, 12.998], [-0.259, 7.573, 13.21], [1.354, 3.451, 13.861], [-4.629, 7.715, 13.904], [-0.606, 4.917, 13.992], [-2.631, 6.348, 14.052], [-2.121, 9.191, 14.678], [-3.11, 3.5, 14.742], [-7.181, 6.274, 14.786], [1.923, 6.334, 14.817], [-4.655, 9.836, 15.498], [-0.612, 2.782, 15.533], [-4.652, 5.608, 15.536], [-0.624, 7.028, 15.639], [-6.152, 7.727, 16.365], [-3.149, 7.773, 16.375], [0.904, 4.882, 16.388], [-2.155, 4.87, 16.395], [-4.648, 3.493, 17.184], [-0.626, 0.637, 17.191], [-2.619, 2.067, 17.201], [-6.657, 4.888, 17.175], [-4.159, 6.305, 18.011], [-0.127, 3.465, 18.002], [-1.129, 6.319, 18.017], [-5.136, 9.163, 17.996], [-2.637, 4.189, 18.844], [-6.65, 7.025, 18.833], [-2.636, 8.448, 18.838], [1.38, 5.606, 18.842], [-5.142, 4.914, 19.653], [-1.119, 2.065, 19.662], [-0.127, 7.74, 19.668], [-4.146, 10.565, 19.649], [-2.643, 6.319, 20.478], [1.382, 3.471, 20.481], [-0.631, 4.894, 20.477], [-4.649, 7.736, 20.483], [-2.148, 9.155, 21.314], [1.879, 6.298, 21.31], [-3.136, 3.485, 21.298], [-7.146, 6.32, 21.316]]}, "structure_relaxed_in_r2scan": {"lattice_angstrom": [[4.013, 5.676, 0.0], [-8.027, 5.676, 0.0], [-2.497, 2.236, 38.578]], "species": ["Ir", "Ir", "Ir", "Ir", "V", "V", "V", "V", "V", "V", "V", "V", "V", "V", "V", "V", "Ir", "Ir", "Ir", "Ge", "Ge", "Ge", "Ge", "V", "Ge", "Ge", "Ge", "Ge", "Ge", "Ge", "Ge", "Ge", "Ge", "Ge", "Ge", "Ge", "Ge", "Ge", "Ge", "Ge", "Ge", "Ge", "Ge", "Ge", "Ge", "Ge", "Ge", "Ge", "Ge", "Ge", "Ge", "Ge", "Ge", "Ge", "Ge", "Ge", "Ge", "Ge", "Ge", "Ge", "Ge", "Ge", "Ge", "Ge", "Ge", "Ge", "Ge", "Ge", "Ge", "Ge", "Ge", "Ge", "Ge", "Ge", "Ge", "Ge", "Ge", "Ge", "Ge", "Ge", "Ge", "Ge", "Ge", "Ge", "Ge", "Ge", "Ge", "Ge", "Ge", "Ge", "Ge", "Ge", "Ge", "Ge", "Ge", "Ge", "Ge", "Ge", "V", "V", "V", "Ge", "V", "V", "V", "V", "V", "V", "V", "V", "Ir", "Ir", "Ir", "Ir", "V", "V", "V", "V", "V", "V", "V", "V", "V", "V", "V", "V", "Ir", "Ir", "Ir", "Ir", "V", "V", "V", "V", "V", "V", "V", "V", "V", "V", "V", "V"], "cartesian_positions_angstrom": [[1.87, 4.79, -16.5], [-6.155, 6.193, -16.478], [-2.146, 3.378, -16.471], [-2.124, 7.643, -16.484], [-4.661, 8.328, -15.71], [-0.635, 5.492, -15.691], [-3.696, 5.431, -15.641], [0.355, 2.67, -15.676], [3.84, 5.496, -14.883], [1.906, 6.896, -14.82], [-2.129, 9.789, -14.766], [-0.09, 8.378, -14.723], [-2.671, 6.865, -14.174], [1.408, 4.121, -14.037], [-5.686, 6.913, -14.015], [-1.666, 4.095, -14.016], [-0.155, 6.228, -13.347], [-4.12, 8.944, -13.351], [-0.063, 1.994, -13.292], [-4.071, 4.927, -13.078], [-7.107, 5.416, -12.516], [-2.517, 2.33, -12.407], [-1.716, 8.235, -12.387], [2.347, 5.462, -12.304], [-0.179, 4.183, -11.876], [2.051, 2.84, -11.788], [-4.0, 5.618, -10.371], [-1.999, 7.162, -10.118], [-0.007, 0.018, -10.096], [1.906, 7.132, -10.082], [-0.057, 5.627, -9.892], [-5.984, 7.058, -9.873], [-3.993, 4.34, -8.151], [-1.97, 8.536, -8.051], [-3.985, 9.952, -8.051], [-2.034, 2.849, -8.023], [2.06, 2.852, -7.953], [0.017, 4.194, -7.946], [-2.007, 7.095, -6.02], [-6.02, 7.095, -6.02], [2.007, 7.095, -6.02], [-4.013, 5.676, -6.02], [-8.027, 5.676, -6.02], [0.0, 5.676, -6.02], [-4.013, 4.257, -4.013], [-4.013, 9.932, -4.013], [0.0, 4.257, -4.013], [-2.007, 8.514, -4.013], [-6.02, 8.514, -4.013], [-2.007, 2.838, -4.013], [-2.007, 7.095, -2.007], [-6.02, 7.095, -2.007], [2.007, 7.095, -2.007], [-4.013, 5.676, -2.007], [-8.027, 5.676, -2.007], [0.0, 5.676, -2.007], [-4.013, 4.257, 0.0], [-4.013, 9.932, 0.0], [0.0, 4.257, 0.0], [-2.007, 8.514, 0.0], [-6.02, 8.514, 0.0], [-2.007, 2.838, 0.0], [-2.007, 7.095, 2.007], [-6.02, 7.095, 2.007], [2.007, 7.095, 2.007], [-4.013, 5.676, 2.007], [-8.027, 5.676, 2.007], [0.0, 5.676, 2.007], [-4.013, 4.257, 4.013], [-4.013, 9.932, 4.013], [0.0, 4.257, 4.013], [-2.007, 8.514, 4.013], [-6.02, 8.514, 4.013], [-2.007, 2.838, 4.013], [-2.007, 7.095, 6.02], [-6.02, 7.095, 6.02], [2.007, 7.095, 6.02], [-4.013, 5.676, 6.02], [-8.027, 5.676, 6.02], [0.0, 5.676, 6.02], [2.037, 2.914, 7.922], [-0.009, 4.271, 7.974], [-3.968, 9.976, 8.073], [-2.019, 8.476, 8.051], [-2.01, 2.835, 8.072], [-4.022, 4.237, 8.077], [-5.92, 7.048, 9.815], [0.054, 5.787, 9.918], [-2.136, 7.047, 10.101], [-3.978, 11.299, 10.24], [-1.863, 1.56, 10.236], [-4.054, 5.428, 10.277], [-0.09, 3.822, 11.486], [-5.377, 8.849, 11.494], [-2.663, 8.349, 12.231], [-2.603, 4.376, 12.433], [-6.687, 6.838, 12.505], [1.451, 5.656, 12.516], [-4.142, 10.479, 12.874], [-1.221, 2.122, 12.88], [-5.09, 4.876, 13.019], [-0.3, 7.563, 13.269], [1.345, 3.449, 13.89], [-4.668, 7.705, 13.908], [-0.618, 4.905, 13.966], [-2.636, 6.327, 14.036], [-2.13, 9.18, 14.662], [-3.097, 3.496, 14.757], [-7.192, 6.28, 14.808], [1.914, 6.343, 14.824], [-4.643, 9.84, 15.505], [-0.625, 2.779, 15.538], [-4.647, 5.599, 15.531], [-0.626, 7.012, 15.667], [-6.139, 7.72, 16.37], [-3.145, 7.762, 16.349], [0.907, 4.886, 16.38], [-2.139, 4.885, 16.386], [-4.644, 3.489, 17.173], [-0.625, 0.635, 17.176], [-2.629, 2.07, 17.197], [-6.649, 4.882, 17.161], [-4.158, 6.306, 18.0], [-0.119, 3.462, 17.985], [-1.138, 6.312, 18.03], [-5.125, 9.161, 17.987], [-2.63, 4.19, 18.829], [-6.643, 7.018, 18.821], [-2.641, 8.446, 18.826], [1.386, 5.595, 18.83], [-5.137, 4.902, 19.636], [-1.124, 2.05, 19.641], [-0.122, 7.741, 19.642], [-4.134, 10.568, 19.617], [-2.642, 6.317, 20.465], [1.385, 3.458, 20.478], [-0.623, 4.888, 20.462], [-4.651, 7.727, 20.473], [-2.127, 9.167, 21.302], [1.895, 6.31, 21.287], [-3.141, 3.47, 21.271], [-7.171, 6.28, 21.314]]}}], "notes_on_the_results": {"notes": ["at hole barriers under 0.02 eV the Fermi level is inside r²SCAN's own valence band, whose holes may hold the barrier up", "the search could add or remove atoms at the chemical potentials given, as if from a reservoir, and the interface energy includes what that gained; had the two crystals been their only source, with pure elements left over, the same cells would give 1.42 J/m², or less if those elements reacted in turn"]}, "run_times": ["structure search with the learned potential PET-MAD, 3 runs (142 to 217 atoms): 718 to 1,153 s each on 16 vCPUs (AMD EPYC, Intel Xeon).", "r²SCAN relaxation in our DFT code (217 atoms): 450 s on 60 vCPUs (AMD EPYC).", "r²SCAN single point in our DFT code (217 atoms): 738 s on 60 vCPUs (AMD EPYC).", "r²SCAN relaxation in our DFT code (142 atoms): 442 s on 16 vCPUs (Intel Xeon).", "r²SCAN single point in our DFT code (142 atoms): 188 s on 60 vCPUs (Intel Xeon)."]}